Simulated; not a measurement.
{"formula": "Rb3Bi2USe6", "space_group": "C2/m", "property": "band gap", "method": {"name": "HSE06, without phonons or spin–orbit coupling", "program": "dft", "known_error": "We have no test on such magnets, and in our tests on four magnetic dioxides of actinides HSE06 missed the measured gap by 0.3 eV on average."}, "notes": ["Whether the gap is direct is judged in the zone of the magnetic cell, which is twice as large as the crystal's primitive cell and folds its bands.", "Spin–orbit coupling, which is left out, may narrow or close this gap.", "In our tests on 266 insulators with bismuth, it took 0.45 eV off the gap in the median, and up to 1.7.", "HSE06 with spin–orbit coupling isn't set up here for magnets.", "The remaining notes are on the crystal's structure and ground state.", "A partly filled 5f shell has several states in r²SCAN, and a calculation can end in one that is up to 0.1 eV per atom above the lowest, with another gap and another ranking of the magnetic orders.", "The ground state's moments on uranium are the spins alone, without the orbital moments that spin–orbit coupling brings. The real moments on uranium, and their order, may be quite different, or they may vanish.", "r²SCAN puts the filled 5f levels of uranium too high and the empty ones too low, so the real gap may be much wider than r²SCAN's.", "r²SCAN+rVV10 can choose the wrong magnetic order, or give one to a crystal that really has none."], "caution": "Some of these results are doubtful; see the notes after them.", "structure": {"cell": {"a": 7.485, "b": 12.962, "c": 8.281, "beta": 107.52}, "sites": [["Rb", "2a", 0, 0, 0], ["Rb", "4g", 0, 0.332, 0], ["Bi", "4h", 0, 0.1665, 0.5], ["U", "2d", 0, 0.5, 0.5], ["Se", "4i", 0.2352, 0, 0.7043], ["Se", "8j", 0.2343, 0.3335, 0.7038]], "relaxed_in": "r²SCAN+rVV10", "starting_structure": "a calculated one from the Alexandria database"}, "values": {"band_gap_eV": 1.17, "gap_type": "direct", "least_direct_gap_eV": 1.17, "band_gap_with_spin_orbit_eV": null}, "ground_state": {"method": "r²SCAN+rVV10", "program": "dft", "energy_above_hull_meV_per_atom": 9, "band_gap_eV": 0.34, "band_gap_with_spin_orbit_eV": 0.0, "magnetic_order": "antiferromagnetic"}, "notes_on_the_results": {"notes": ["HSE06's state is the lower of two that were found with the d or f orbitals filled differently, by 2 meV per atom."]}, "run_times": {"this_property": ["HSE06 single point with band energies, 2 runs (24 atoms, 12 k-points, bands at 6 k-points, spin-polarised): 20 to 21 min each on 32 vCPUs (Intel Xeon).", "PBEsol+U single point, 2 runs (24 atoms, 4 k-points, spin-polarised): 33 s to 10 min each on 4 vCPUs (Intel Xeon).", "PBEsol+U search for the lowest filling of the orbitals (24 atoms, 4 k-points, spin-polarised, light settings): 9.0 min on 4 vCPUs (Intel Xeon).", "Together these used 23 vCPU-hours."]}}